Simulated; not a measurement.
{"formula": "CuAlSe2", "space_group": "I-42d", "property": "point defect", "of": {"defect": "Cu on Al's site"}, "method": {"name": "DD-RSH-CAM supercell at one k-point, with the atoms held where r²SCAN left them after a search in PBEsol, and corrected for its size", "program": "VASP 6.6.1, with our DFT code for the band gap and the permittivities, and pydefect 0.10.1 for the correction", "known_error": "This sort of defect wasn't checked systematically, but donors' levels deeper than 0.1 eV were 0.4 eV from measured ones on average, and anion vacancies' 0.2 eV."}, "notes": ["Charges from +2 to −4 were calculated, in a supercell of 48 atoms whose images lie 10.4 Å apart. There, at one k-point, VASP relaxed 20 defect structures with PBEsol, and then, with r²SCAN, the best at each charge that the defect held. A relaxation stops, often at its first step in the second functional, once it is predicted to gain under 4 meV more in the first or 8 meV in the second, and that gain is counted. One that runs out of steps may have up to 50 meV left. The size correction (after Kumagai and Oba) uses a static permittivity of 8.8 to 9.0 by axis.", "Where Cu has a partly filled d or f shell, its levels are less sure, since its structures and spins are r²SCAN's, and a hybrid too can misplace such a shell.", "Only the nearest neighbours are listed, so longer bonds may be left out.", "The remaining notes are on the crystal's structure and ground state.", "r²SCAN puts Cu's and Ag's filled d levels too high, so such a compound's gap is typically 0.6 to 1.1 eV too narrow, and can close."], "caution": "Some of these results are doubtful; see the notes after them.", "values": {"host_band_gap_eV": 3.04, "stable_charges": null, "transition_levels": [{"charges": "-1/-2", "above_valence_band_eV": 2.04, "below_conduction_band_eV": 1.0}]}, "structure": {"cell": {"a": 5.595, "c": 11.046}, "sites": [["Cu", "4a", 0, 0, 0], ["Al", "4b", 0, 0, 0.5], ["Se", "8d", 0.2526, 0.25, 0.125]], "relaxed_in": "r²SCAN", "starting_structure": "a measured one from the Crystallography Open Database"}, "ground_state": {"method": "r²SCAN", "program": "our DFT code", "energy_above_hull_meV_per_atom": 0, "magnetic_order": "none"}, "notes_on_the_results": {"notes": ["VASP then ran DD-RSH-CAM on five of the defect's structures and on the perfect cell, with the atoms held. Those are the states that were stable in r²SCAN or might become so, and the hybrid hasn't tested any other charge. The valence-band top is the perfect cell's highest level, moved by r²SCAN's step from its k-point to the true top, and the gap of 3.0 eV is DD-RSH-CAM's by our DFT code. DD-RSH-CAM's share of exact exchange falls from 100% at short range to 14% at long range, which is the inverse of the crystal's electronic permittivity, and is half way between at 0.4 Å. In our tests DD-RSH-CAM gives Cu₂O its measured gap, but makes those of CuCl, CuBr and CuI 0.5 to 0.8 eV too wide.", "A charge of +1 isn't counted, since its last carriers may belong to the host, and stay near the defect only in so small a cell. But it may be a real state of the defect.", "As the Fermi level rises through the gap, the defect's charge seems to go from +1 to −1, then −2. (+1/−1) isn't settled, and came out 0.68 eV above the valence-band top and 2.36 eV below the conduction-band bottom. It takes more than one electron at once (negative U), and there the charge 0 lies 0.23 eV higher. (−1/−2) lies 2.04 eV above the valence-band top and 1.00 eV below the conduction-band bottom.", "Counting from the valence-band top, the study from r²SCAN's energies, in HSE06's gap of 2.3 eV, has (0/−1) at 0.96 eV; (−1/−2) at 1.53 eV. That puts (0/−1) 1.32 eV and (−1/−2) 0.75 eV below HSE06's conduction-band bottom. Not all of that study's levels are settled.", "At a charge of −2, it has 4 Se at 2.40 Å, where Al had 4 Se at 2.40 Å. At a charge of −1, with one unpaired electron and 90% of the atoms' spin on one Cu, it has 4 Se at 2.41 Å, where Al had 4 Se at 2.40 Å. At a charge of +1, with one unpaired electron and 93% of the atoms' spin on three Cu, it has 4 Se at 2.40 Å, where Al had 4 Se at 2.40 Å.", "At a charge of +1, DD-RSH-CAM leaves a force of 0.8 eV/Å, net of any in the perfect cell, on an atom, so that state might gain up to some tenths of an eV by relaxing."]}, "run_times": {"this_property": ["Our DFT code, r²SCAN DFPT permittivity and Born charges with their ground state (8 atoms, 5×5×5 k-mesh, 6×6×6 k-mesh for the field's response in a reduced basis): 66 s on 16 vCPUs (AMD EPYC).", "Our DFT code, RPA@r²SCAN dielectric matrix at one q-point with its ground state (8 atoms, 4 k-points, 721 empty bands, 150 eV screening cutoff): 11 s on 16 vCPUs (AMD EPYC).", "Our DFT code, DD-RSH-CAM single point (8 atoms, 75 k-points): 20 s on 16 vCPUs (AMD EPYC).", "Our DFT code, DD-RSH-CAM's screened stand-in single point with band energies (8 atoms, 75 k-points, bands at 1 k-point): 27 s on 16 vCPUs (AMD EPYC).", "Our DFT code, r²SCAN single point (8 atoms, 75 k-points): 9 s on 4 vCPUs (Intel Xeon).", "Our DFT code, HSE06 single point with band energies (8 atoms, 75 k-points, bands at 1 k-point): 74 s on 16 vCPUs (Intel Xeon).", "Our DFT code, r²SCAN single point with band energies (8 atoms, 147 k-points, bands at 4 k-points): 14 s on 4 vCPUs (Intel Xeon).", "Our DFT code, r²SCAN DFPT Γ-point phonons, permittivity and Born charges with their ground state (8 atoms, 5×5×5 k-mesh, 6×6×6 k-mesh for the field's response in a reduced basis): 4.8 min on 16 vCPUs (Intel Xeon).", "pydefect, finite-size charge corrections, 29 runs: 2 to 4 s each on 4 vCPUs, summing to 70 s.", "Its runs, timed or not, include those on the perfect crystal, and the semilocal search for the defect's structures."]}}